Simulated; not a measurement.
{"material": "amorphous SiO₂/largely crystalline HfO₂ with an oxide layer of 75% U and 25% Al", "family": "dipole layers between amorphous silica and largely crystalline hafnia", "design": {"dopant": "U", "codopant": "Al", "share": 25}, "added_cations_1e14_per_cm2": {"Al": 1.81, "U": 5.44}, "method": "Learned potentials made this structure. NEP89 quenched the two films, and PET-MAD relaxed them, and then, with every mass set to 25 u, melted the middle of the stack at 5000 K, held it at 3200 K for 4.5 ps, cooled it to 1400 K in 9 ps and then to 100 K, and relaxed it. r²SCAN at 500 eV (PAW, Γ point, dipole correction) then relaxed it for up to 12 steps, towards 0.12 eV/Å. Atoms tagged 0 stayed where the potentials put them, and those tagged 2 moved as one body. The undoped stacks' and crystalline oxides' values were calculated beforehand in the DFT code, with the same PAW files. A threshold shift is the vacuum step of a blank, which is the same stack with a layer of HfO₂, less this stack's.", "check_against_measurements": "This method missed its check: for six elements, differences between mean shifts were 0.32 V off, where 0.25 was allowed and predicting no change gives 0.44. That supports a large change's direction, and not its size. The other quantities are unchecked. Measured with Al alone, in other stacks: +40 mV for each 10¹⁴/cm² (Suarez-Segovia et al., IEEE Electron Device Letters), and +0.12 V for 0.56 nm of its oxide (Zheng et al., IEEE Transactions on Electron Devices, 2022). No measured shift was compared for U.", "limits": "There is no silicon channel, gate metal or fixed charge, and the layer was put at the interface by hand. The potentials have no explicit long-range electrostatics. PET-MAD's energies favour large dipoles more than r²SCAN's do, so it probably exaggerates differences between layers. The slab's free faces can set its gap. The melt's height is fixed by an assumed volume for each oxide, which the added thickness mostly repeats.", "note": "This is one small glass. Its step scatters from glass to glass by 0.6 to 1.2 V, depending on the layer, so only the mean of many is a prediction. A state's shares are as the DFT code divides it among the atoms, and another division would give other shares.", "zero_of_the_shifts": "The blank only adds HfO₂ to HfO₂, which should shift nothing, yet its vacuum step lies 0.26 ± 0.05 V from that of the stack with no layer, for an unknown cause. So the zero of these shifts is unsure by about that much, and those from the blank were mostly more negative than the measured ones. This layer's mean shift is negative from the blank and positive from the stack with no layer, so the calculation doesn't show which way it moves a threshold.", "threshold_shift_of_all_cells_V": {"mean": -0.113, "standard_error": 0.063, "cells": 118, "mean_from_the_stack_with_no_layer": 0.161}, "r2SCAN": {"vacuum_step_hafnia_less_silica_eV": -1.899, "slab_gap_eV": 1.583, "highest_filled_state_shares": {"O": 0.96, "Si": 0.03, "Hf": 0.0, "U": 0.0, "Al": 0.01}, "lowest_empty_state_shares": {"O": 0.11, "Si": 0.0, "Hf": 0.0, "U": 0.88, "Al": 0.0}, "threshold_shift_V": 0.38, "largest_force_left_eV_per_angstrom": 0.071, "dopants": {"Al": {"effective_coordination_number": 3.86, "oxygen_bond_angstrom": 1.772, "share_of_its_oxygens_on_Si": 0.75, "share_of_its_oxygens_on_Hf": 0.12}, "U": {"effective_coordination_number": 4.98, "oxygen_bond_angstrom": 2.051, "share_of_its_oxygens_on_Si": 0.14, "share_of_its_oxygens_on_Hf": 0.62}}, "Si_O_Si_bridges": 43, "oxygens_on_one_Si": 10, "O_O_bonds": 0}, "structure_from_the_learned_potentials": {"cell_angstrom": [10.5, 10.5, 30.0], "elements": "O Si O Si O O O Si O O Si Si O O Si Si O Si O Si O O O O O O Si O O Si Si O Si O O O O O O O O O Si O Si Si Si Si O O O O O O O O Si Si O O O O Si Si O O Si O O O O Si O O Hf O Hf O O O O O O O Hf Hf O Hf O O O O O O O O O O O Hf O Hf O O O Hf Hf O Hf O Hf O O O O Hf O O O O O Hf Hf Hf O Hf O Hf O O O O O Hf Hf O Hf Hf Hf O Hf O Hf O O O O O U O Al O O O O U O O U O O Al O U O O O O O U O U O", "tags": "10011010111001110001011000111001110010000001100101111000100010110011111012112111111111122212211122222221211122212221212122211111222121122221112211111111111111111111111111111", "positions_angstrom": [[5.511, 8.269, 10.384], [8.084, 5.656, 6.505], [2.458, 1.23, 7.701], [2.158, 0.474, 11.772], [4.022, 6.09, 9.837], [4.621, 7.228, 5.41], [2.454, 3.1, 9.742], [8.967, 0.831, 7.09], [4.309, 1.715, 14.64], [8.258, 8.575, 12.711], [2.932, 3.274, 11.282], [7.81, 8.662, 6.707], [7.625, 8.585, 8.34], [8.419, 7.351, 10.381], [3.033, 6.264, 11.126], [6.482, 9.12, 9.442], [8.011, 5.58, 8.134], [2.859, 3.557, 5.672], [8.404, 7.239, 6.178], [8.0, 2.278, 13.141], [5.014, 1.647, 7.148], [10.009, 4.95, 14.479], [1.296, 10.27, 12.914], [6.356, 9.006, 6.075], [0.539, 3.223, 7.87], [4.599, 8.04, 7.874], [6.01, 2.798, 11.076], [9.206, 4.981, 10.444], [7.485, 3.272, 14.381], [5.016, 5.669, 5.824], [3.93, 6.607, 8.3], [9.898, 9.546, 10.811], [1.228, 7.395, 9.11], [2.614, 4.816, 11.72], [9.648, 1.973, 6.141], [4.716, 5.544, 7.402], [1.319, 0.615, 10.343], [10.43, 6.488, 8.858], [6.643, 5.344, 5.74], [5.637, 10.237, 8.663], [2.336, 6.854, 8.058], [2.965, 3.714, 7.284], [6.07, 1.26, 8.295], [6.81, 4.202, 11.029], [7.169, 8.647, 13.908], [10.417, 3.417, 6.351], [4.815, 8.59, 6.344], [8.531, 8.802, 11.14], [9.85, 0.458, 8.384], [6.007, 5.684, 19.143], [5.627, 8.672, 13.349], [2.318, 2.072, 12.153], [1.729, 7.081, 10.62], [3.967, 4.629, 5.077], [7.546, 1.38, 7.648], [0.984, 8.976, 8.949], [8.892, 0.192, 14.964], [3.644, 0.997, 6.559], [3.87, 9.921, 6.129], [9.304, 4.615, 6.12], [4.514, 3.128, 11.456], [1.226, 3.705, 5.369], [8.947, 6.161, 9.381], [8.266, 4.536, 11.645], [8.76, 9.914, 6.302], [3.258, 1.998, 5.313], [0.214, 10.229, 9.585], [7.433, 9.84, 10.551], [6.023, 2.165, 9.601], [7.48, 9.894, 14.883], [4.244, 3.664, 16.86], [2.073, 2.758, 8.236], [4.02, 0.462, 17.204], [3.164, 9.16, 23.101], [1.694, 9.043, 19.558], [8.429, 7.987, 21.171], [1.411, 8.046, 23.386], [4.839, 7.195, 21.383], [6.176, 9.014, 17.123], [7.44, 7.351, 14.9], [9.03, 5.713, 16.745], [10.196, 4.787, 18.9], [4.941, 2.287, 21.143], [1.416, 7.803, 21.277], [0.161, 0.952, 17.228], [3.039, 6.498, 20.775], [2.091, 5.256, 17.295], [10.162, 0.133, 24.489], [8.411, 4.231, 24.915], [4.91, 4.23, 24.923], [7.964, 5.552, 12.906], [8.413, 1.425, 24.864], [1.414, 9.485, 24.913], [8.895, 1.027, 13.569], [6.066, 8.493, 19.701], [2.755, 8.763, 14.782], [10.161, 9.161, 23.1], [8.41, 9.483, 24.915], [4.911, 6.673, 24.866], [3.163, 5.38, 24.491], [10.159, 1.383, 22.905], [3.164, 0.13, 24.492], [1.409, 6.675, 24.858], [8.3, 5.455, 20.53], [1.408, 1.426, 24.862], [10.119, 1.334, 20.867], [4.485, 5.386, 17.772], [8.495, 0.228, 20.639], [6.662, 0.131, 24.492], [3.164, 3.911, 23.1], [8.41, 2.795, 23.389], [7.3, 3.211, 18.985], [6.658, 3.912, 23.102], [3.163, 1.384, 22.909], [4.912, 9.482, 24.919], [3.086, 1.404, 20.812], [6.656, 6.634, 22.91], [0.612, 7.181, 16.156], [6.659, 9.162, 23.099], [1.397, 2.629, 21.232], [10.161, 6.633, 22.905], [8.41, 8.046, 23.389], [6.66, 5.38, 24.493], [9.628, 7.771, 17.306], [1.244, 5.297, 20.803], [10.063, 6.463, 20.666], [0.178, 7.629, 19.065], [7.866, 9.365, 19.359], [1.414, 4.233, 24.915], [3.163, 6.634, 22.908], [4.915, 1.424, 24.868], [1.547, 0.776, 15.597], [8.413, 6.672, 24.859], [7.893, 5.03, 18.438], [6.704, 6.818, 20.697], [10.163, 3.909, 23.1], [4.912, 8.044, 23.39], [1.413, 2.795, 23.388], [10.163, 5.381, 24.488], [1.286, 0.099, 20.806], [6.88, 1.931, 20.394], [3.404, 4.997, 19.484], [4.911, 2.794, 23.392], [6.66, 1.386, 22.908], [8.556, 2.659, 21.324], [6.583, 5.035, 16.699], [3.195, 7.756, 19.207], [1.214, 2.813, 17.135], [3.108, 2.224, 15.906], [2.429, 6.081, 14.498], [1.299, 9.845, 14.564], [9.053, 1.287, 16.137], [9.123, 9.683, 17.85], [3.568, 10.167, 11.593], [3.732, 7.266, 12.221], [7.491, 5.282, 14.895], [6.466, 0.416, 19.122], [4.289, 7.026, 16.68], [1.397, 3.814, 19.109], [8.137, 7.269, 18.636], [5.289, 5.8, 14.359], [4.624, 8.799, 11.782], [1.246, 9.914, 17.892], [0.866, 5.179, 15.741], [6.716, 1.867, 12.219], [8.964, 3.208, 12.234], [10.388, 1.962, 19.006], [2.016, 3.604, 14.872], [2.828, 2.48, 19.121], [4.838, 9.547, 18.24], [10.112, 9.603, 15.155], [3.989, 7.235, 14.58], [3.625, 10.235, 19.822]]}, "structure_after_r2SCAN": {"cell_angstrom": [10.5, 10.5, 30.0], "elements": "O Si O Si O O O Si O O Si Si O O Si Si O Si O Si O O O O O O Si O O Si Si O Si O O O O O O O O O Si O Si Si Si Si O O O O O O O O Si Si O O O O Si Si O O Si O O O O Si O O Hf O Hf O O O O O O O Hf Hf O Hf O O O O O O O O O O O Hf O Hf O O O Hf Hf O Hf O Hf O O O O Hf O O O O O Hf Hf Hf O Hf O Hf O O O O O Hf Hf O Hf Hf Hf O Hf O Hf O O O O O U O Al O O O O U O O U O O Al O U O O O O O U O U O", "tags": "10011010111001110001011000111001110010000001100101111000100010110011111012112111111111122212211122222221211122212221212122211111222121122221112211111111111111111111111111111", "positions_angstrom": [[5.5, 8.227, 10.364], [8.084, 5.656, 6.505], [2.458, 1.23, 7.701], [2.176, 0.421, 11.747], [3.998, 6.053, 9.833], [4.621, 7.228, 5.41], [2.462, 3.068, 9.744], [8.967, 0.831, 7.09], [4.103, 1.428, 14.671], [8.254, 8.468, 12.699], [2.919, 3.245, 11.282], [7.81, 8.662, 6.707], [7.625, 8.585, 8.34], [8.401, 7.315, 10.369], [2.988, 6.212, 11.101], [6.47, 9.105, 9.434], [8.011, 5.58, 8.134], [2.859, 3.557, 5.672], [8.404, 7.239, 6.178], [7.966, 2.183, 13.084], [5.014, 1.647, 7.148], [9.932, 4.716, 14.381], [1.304, 10.209, 12.878], [6.356, 9.006, 6.075], [0.539, 3.223, 7.87], [4.599, 8.04, 7.874], [5.975, 2.802, 11.054], [9.23, 4.959, 10.451], [7.47, 3.114, 14.372], [5.016, 5.669, 5.824], [3.93, 6.607, 8.3], [9.873, 9.524, 10.799], [1.225, 7.397, 9.098], [2.533, 4.78, 11.706], [9.648, 1.973, 6.141], [4.716, 5.544, 7.402], [1.317, 0.588, 10.343], [10.43, 6.488, 8.858], [6.643, 5.344, 5.74], [5.637, 10.237, 8.663], [2.336, 6.854, 8.058], [2.965, 3.714, 7.284], [6.07, 1.26, 8.295], [6.821, 4.176, 10.984], [7.174, 8.485, 13.896], [10.417, 3.417, 6.351], [4.815, 8.59, 6.344], [8.517, 8.758, 11.126], [9.85, 0.458, 8.384], [5.826, 5.344, 19.053], [5.621, 8.493, 13.347], [2.355, 2.012, 12.143], [1.717, 7.082, 10.616], [3.967, 4.629, 5.077], [7.546, 1.38, 7.648], [0.984, 8.976, 8.949], [8.838, 0.043, 14.867], [3.644, 0.997, 6.559], [3.87, 9.921, 6.129], [9.304, 4.615, 6.12], [4.506, 3.195, 11.484], [1.226, 3.705, 5.369], [8.954, 6.136, 9.377], [8.271, 4.47, 11.616], [8.76, 9.914, 6.302], [3.258, 1.998, 5.313], [0.198, 10.219, 9.58], [7.403, 9.798, 10.58], [5.965, 2.164, 9.595], [7.413, 9.773, 14.836], [4.203, 3.395, 16.849], [2.073, 2.758, 8.236], [3.966, 0.006, 17.093], [2.991, 8.713, 23.034], [1.554, 8.634, 19.504], [8.272, 7.559, 21.09], [1.239, 7.598, 23.319], [4.67, 6.805, 21.316], [6.301, 8.784, 17.225], [7.503, 7.23, 14.934], [8.893, 5.323, 16.662], [10.016, 4.451, 18.864], [4.756, 1.87, 21.086], [1.257, 7.372, 21.199], [0.057, 0.552, 17.196], [2.882, 6.081, 20.742], [2.021, 4.933, 17.339], [9.989, -0.314, 24.422], [8.238, 3.783, 24.848], [4.737, 3.782, 24.856], [7.919, 5.444, 12.913], [8.241, 0.977, 24.797], [1.241, 9.037, 24.846], [8.835, 0.907, 13.496], [5.877, 8.104, 19.642], [2.664, 8.532, 14.707], [9.988, 8.713, 23.033], [8.238, 9.035, 24.848], [4.738, 6.226, 24.798], [2.99, 4.933, 24.424], [9.986, 0.936, 22.838], [2.991, -0.318, 24.425], [1.236, 6.227, 24.791], [8.095, 5.063, 20.432], [1.235, 0.978, 24.795], [9.934, 0.93, 20.788], [4.234, 5.152, 17.743], [8.334, -0.162, 20.427], [6.489, -0.316, 24.424], [2.991, 3.463, 23.033], [8.237, 2.347, 23.322], [7.097, 2.83, 18.92], [6.485, 3.464, 23.035], [2.991, 0.936, 22.842], [4.739, 9.034, 24.852], [2.915, 0.98, 20.724], [6.484, 6.187, 22.842], [0.456, 6.813, 16.023], [6.486, 8.715, 23.032], [1.24, 2.225, 21.144], [9.988, 6.185, 22.838], [8.238, 7.598, 23.322], [6.487, 4.932, 24.426], [9.519, 7.418, 17.249], [1.08, 4.872, 20.737], [9.87, 6.058, 20.572], [0.033, 7.224, 18.993], [7.649, 9.006, 19.137], [1.242, 3.785, 24.848], [2.99, 6.186, 22.841], [4.742, 0.977, 24.8], [1.538, 0.476, 15.638], [8.24, 6.224, 24.792], [7.704, 4.635, 18.371], [6.538, 6.438, 20.649], [9.99, 3.461, 23.033], [4.739, 7.596, 23.323], [1.24, 2.347, 23.321], [9.99, 4.933, 24.421], [1.091, -0.314, 20.725], [6.683, 1.54, 20.331], [3.269, 4.553, 19.491], [4.738, 2.346, 23.325], [6.487, 0.938, 22.84], [8.379, 2.234, 21.253], [6.476, 4.765, 16.591], [3.049, 7.288, 19.135], [1.118, 2.489, 17.107], [3.036, 1.915, 16.036], [2.497, 5.833, 14.522], [1.259, 9.654, 14.473], [9.013, 1.074, 16.092], [9.034, 9.337, 17.72], [3.577, 10.093, 11.591], [3.709, 7.178, 12.226], [7.509, 5.118, 14.895], [6.178, 0.036, 19.096], [4.256, 6.89, 16.681], [1.256, 3.463, 19.084], [8.001, 6.911, 18.526], [5.31, 5.705, 14.332], [4.614, 8.711, 11.767], [1.115, 9.462, 17.811], [0.846, 4.857, 15.619], [6.659, 1.836, 12.183], [8.934, 3.115, 12.187], [10.259, 1.597, 18.936], [1.919, 3.334, 14.858], [2.688, 2.058, 19.028], [4.704, 9.088, 18.159], [10.063, 9.457, 15.022], [3.986, 7.088, 14.538], [3.402, 9.81, 19.708]]}, "run_times": ["melt and quench of 2 cells with the learned potential PET-MAD, 64 runs (173 atoms): 2,999 to 6,741 s each on 4 vCPUs (AMD EPYC, Intel Xeon).", "r²SCAN relaxation, 126 runs (173 atoms): 633 to 6,068 s each on 16 vCPUs (AMD EPYC, Intel Xeon).", "HSE06 single point, 4 runs (173 atoms): 687 to 966 s each on 16 vCPUs (AMD EPYC, Intel Xeon)."]}